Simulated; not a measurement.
{"formula": "Al3O3N", "space_group": "R-3m", "property": "band gap under pressure", "method": {"name": "r²SCAN, from cells of slightly less and more volume with the shape and atoms relaxed, at 0 K", "program": "dft", "known_error": "In our tests of r²SCAN on nine mostly stiff crystals without moments, the gap's dE/d ln V was on average 1.0 eV from the measured one and its dE/dP 7 meV per GPa, though a soft crystal's error per GPa can be many times that."}, "notes": ["The remaining notes are on the crystal's structure and ground state.", "The gap in r²SCAN is typically 20 to 30% too narrow, by our tests."], "values": {"gap_slope_with_pressure_meV_per_GPa": 37.5, "gap_slope_with_log_volume_eV": -8.78, "least_direct_gap_slope_with_log_volume_eV": -8.78, "hydrostatic_bulk_modulus_GPa": 234}, "structure": {"cell": {"a": 5.617, "c": 13.954}, "sites": [["Al", "3a", 0, 0, 0], ["Al", "6c", 0, 0, 0.3675], ["Al", "9d", 0.5, 0, 0.5], ["O", "18h", 0.1579, 0.8421, 0.0826], ["N", "6c", 0, 0, 0.2376]], "relaxed_in": "r²SCAN", "starting_structure": "a calculated one from the Materials Project"}, "ground_state": {"method": "r²SCAN", "program": "dft", "energy_above_hull_meV_per_atom": 57, "band_gap_eV": 4.99, "magnetic_order": "none"}, "notes_on_the_results": {"notes": ["With 2% less and more volume (steps of 0.02 in ln V), and the shape and atoms relaxed, the pressure changes by +4.87 and −4.49 GPa, which is a bulk modulus of 234 GPa. Each 1% of volume changes a by 0.34% and c by 0.32%.", "The r²SCAN gap changes by +177 meV when squeezed and by −175 meV when stretched, so dE/d ln V is −8.78 eV and dE/dP is 37.5 meV per GPa.", "The gap stays direct, so the least direct gap has nearly the same slope."]}, "run_times": {"this_property": ["r²SCAN relaxation in a fixed cell, 5 runs (14 atoms, 7×7×7 k-mesh): from 6 s (2 steps) to 9 s (4 steps) on 16 vCPUs (AMD EPYC), summing to 39 s.", "r²SCAN single point with band energies, 3 runs (14 atoms, 4×4×4 k-mesh): from 6 s to 7 s (both of those: bands at 35 k-points) on 4 vCPUs (AMD EPYC), summing to 20 s.", "Together these used 12 vCPU-minutes."]}}